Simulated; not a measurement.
{"formula": "Cu2ZrSe3", "space_group": "C2/m", "property": "Seebeck coefficient against doping and temperature", "of": {"carriers": "holes"}, "method": {"name": "Boltzmann equation at a constant relaxation time, on HSE06's bands with spin–orbit coupling, as our own script fitted them to its levels and r²SCAN's", "program": "The DFT code and BoltzTraP2 26.3.1", "known_error": "In our tests on 16 doped crystals with gaps under 1 eV in r²SCAN, it missed 66 measured coefficients by 20 μV/K in the median, and nine in ten by under 70."}, "notes": ["BoltzTraP2 interpolated the bands from 275 k-points that symmetry leaves distinct, and misses further points near the edges by about 3 meV.", "Each mass is that of one parabolic band with as many holes and the same conductivity or Seebeck coefficient. Those are of the holes alone, and count the undoped crystal's own among them.", "The values without an axis are for grains of all orientations side by side. In so low a symmetry the axes are the conductivity's principal ones, which are found anew at each doping and temperature.", "While one sign of carrier conducts, the coefficient depends on how the relaxation time changes with energy, and not on its length. The second set of values has scattering in proportion to the density of states, which in doped crystals missed measurements by more, nearly always falling short, and sometimes had the wrong sign.", "Doping only moves the Fermi level in the static crystal's bands, which is crude at 10²¹ per cm³. Phonon drag and polarons are left out, and whether the crystal can be so doped or so heated isn't calculated.", "The remaining notes are on the crystal's structure and ground state.", "r²SCAN puts Cu's and Ag's filled d levels too high, so such a compound's gap is typically 0.6 to 1.1 eV too narrow, and can close."], "caution": "Some of these results are doubtful; see the notes after them.", "values": {"net_doping_per_cm3": [1e+18, 1e+19, 1e+20, 1e+21], "seebeck_coefficient_microvolt_per_K": {"300 K": [426, 236, 103, 52], "600 K": [566, 371, 205, 93], "900 K": [590, 460, 276, 130]}, "seebeck_coefficient_with_scattering_by_density_of_states_microvolt_per_K": {"300 K": [357, 167, 26, 5], "600 K": [460, 264, 93, 20], "900 K": [484, 338, 155, 41]}, "seebeck_coefficient_by_axis_microvolt_per_K": {"best conducting": {"300 K": [421, 230, 88, 60], "600 K": [550, 356, 190, 103], "900 K": [565, 453, 272, 141]}, "second": {"300 K": [439, 253, 141, 44], "600 K": [604, 409, 234, 78], "900 K": [627, 476, 284, 108]}, "third": {"300 K": [431, 239, 105, 47], "600 K": [567, 373, 207, 91], "900 K": [616, 462, 278, 130]}}, "conductivity_over_relaxation_time_1e18_per_ohm_m_s": {"300 K": [0.051, 0.49, 3.7, 27], "600 K": [0.037, 0.37, 3.3, 24], "900 K": [0.032, 0.3, 2.8, 22]}, "conductivity_over_relaxation_time_by_axis_1e18_per_ohm_m_s": {"best conducting": {"300 K": [0.1, 0.96, 6.8, 40], "600 K": [0.068, 0.66, 5.6, 38], "900 K": [0.056, 0.51, 4.7, 36]}, "second": {"300 K": [0.028, 0.27, 2.5, 27], "600 K": [0.026, 0.26, 2.6, 23], "900 K": [0.025, 0.24, 2.3, 19]}, "third": {"300 K": [0.024, 0.23, 1.7, 13], "600 K": [0.018, 0.18, 1.6, 12], "900 K": [0.015, 0.14, 1.4, 11]}}, "undoped_seebeck_coefficient_microvolt_per_K": {"600 K": -17, "900 K": -58}, "undoped_seebeck_coefficient_with_scattering_by_density_of_states_microvolt_per_K": {"600 K": 191, "900 K": -20}, "undoped_seebeck_coefficient_by_axis_microvolt_per_K": {"best conducting": {"600 K": -101, "900 K": -156}, "second": {"600 K": 12, "900 K": 49}, "third": {"600 K": 364, "900 K": 282}}, "undoped_conductivity_over_relaxation_time_1e18_per_ohm_m_s": {"600 K": 0.00026, "900 K": 0.013}, "undoped_conductivity_over_relaxation_time_by_axis_1e18_per_ohm_m_s": {"best conducting": {"600 K": 0.0005, "900 K": 0.025}, "second": {"600 K": 0.00017, "900 K": 0.0088}, "third": {"600 K": 9.8e-05, "900 K": 0.0046}}, "undoped_carriers_of_each_sign_per_cm3": {"600 K": 3400000000000000.0, "900 K": 2e+17}, "fermi_level_below_the_valence_band_top_eV": {"300 K": [-0.06, 0.0, 0.1, 0.29], "600 K": [-0.2, -0.08, 0.06, 0.27], "900 K": [-0.37, -0.19, 0.0, 0.24]}, "conductivity_mass_in_electron_masses": {"300 K": [0.56, 0.58, 0.77, 1.1], "600 K": [0.76, 0.77, 0.87, 1.2], "900 K": [0.95, 0.95, 1.0, 1.3]}, "seebeck_mass_in_electron_masses": {"300 K": [0.59, 0.6, 0.8, 1.8], "600 K": [0.88, 0.9, 1.1, 1.7], "900 K": [1.2, 1.2, 1.3, 1.7]}, "highest_power_factor_over_relaxation_time_1e10_W_per_m_K2_s": {"300 K": 8.1, "600 K": 22, "900 K": 37}, "doping_at_that_power_factor_per_cm3": {"300 K": 7e+20, "600 K": 7e+20, "900 K": 9e+20}, "seebeck_coefficient_at_that_power_factor_microvolt_per_K": {"300 K": 65, "600 K": 112, "900 K": 138}, "with_a_coefficient_of_at_least_100_microvolt_per_K": {"highest_power_factor_over_relaxation_time_1e10_W_per_m_K2_s": {"300 K": 4.0}, "doping_at_that_power_factor_per_cm3": {"300 K": 1e+20}, "seebeck_coefficient_at_that_power_factor_microvolt_per_K": {"300 K": 101}}, "gap_of_these_bands_eV": 1.01}, "structure": {"cell": {"a": 19.284, "b": 3.878, "c": 6.869, "beta": 97.23}, "sites": [["Cu", "4i", 0.0459, 0, 0.1596], ["Cu", "4i", 0.2899, 0, 0.5619], ["Zr", "4i", 0.3527, 0, 0.9558], ["Se", "4i", 0.0826, 0, 0.8311], ["Se", "4i", 0.2459, 0, 0.2188], ["Se", "4i", 0.4153, 0, 0.6468]], "relaxed_in": "r²SCAN", "starting_structure": "a calculated one, made by putting other elements into a structure from the Materials Project or the Crystallography Open Database and relaxing it with the learned potential PET-OMat"}, "ground_state": {"method": "r²SCAN", "program": "dft", "energy_above_hull_meV_per_atom": 0, "magnetic_order": "none"}, "notes_on_the_results": {"notes": ["The bands are r²SCAN's, corrected by a fit to HSE06's own levels at 51 k-points. Near the edges the fit misses a point that is left out of it by about 14 meV, on average.", "The bands have a gap of 1.01 eV, against a gap of 0.52 eV in r²SCAN with spin–orbit coupling.", "Within 0.3 eV of their top, the valence bands have maxima at Γ (one valley), at a point near k = (0.5, 0, −0.12) (2 valleys, 0.21 eV lower) and at a point near k = (0.35, 0, 0.25) (2 valleys, 0.30 eV lower). Here k is in the reciprocal axes of the conventional cell. Near the valence band's top the fit misses one of HSE06's own levels by 65 meV, so a valley there may be only the fit's, and the holes' masses and coefficients may be well off. Valleys with a barrier of under 15 meV between them count as one.", "The undoped crystal's own electrons and holes change the coefficient by 10 μV/K or more up to 10¹⁸ per cm³ at 900 K, and the second set's often at heavier doping and lower temperature too. Those values hang on the gap, and on giving electrons and holes the same relaxation time.", "The undoped values hang on the gap, and the coefficient above all on the assumption that electrons and holes have the same relaxation time. At 600 K the two sets disagree even in its sign, so the bands alone don't settle it. At 600 K they hold only for a perfect crystal, since a real one's defects can outnumber so few carriers. At 300 K the gap is too wide for the sums to give them.", "The highest power factor is sought among the dopings of 10¹⁷ to 10²¹ per cm³ that give the coefficient the carriers' own sign, and leave the Fermi level within 0.5 eV of the gap. At 300 K its coefficient is under 100 μV/K in size, so the carriers' own conduction of heat would leave a poor thermoelectric."]}, "run_times": {"this_property": ["r²SCAN+SOC single point with band energies, 7 runs (12 atoms, 100 k-points): from 20 s (bands at 9 k-points) to 44 s (bands at 71 k-points) on 16 vCPUs (AMD EPYC), summing to 3.9 min.", "Gaussian-process model of a hybrid's correction to the bands, 4 runs: 2 s each on 4 vCPUs (AMD EPYC), summing to 8 s.", "HSE06+SOC single point with band energies, 7 runs (12 atoms, 25 k-points, bands at 6 k-points, light settings): 79 s to 2.7 min each on 32 vCPUs, summing to 13 min.", "BoltzTraP2, band interpolation and Boltzmann transport (12 atoms, 10 bands, 275 irreducible k-points): 5 s on 4 vCPUs (AMD EPYC).", "BoltzTraP2, band interpolation and search for valleys (12 atoms, 10 bands, 275 irreducible k-points): 3 s on 4 vCPUs (AMD EPYC).", "Together these used 7.7 vCPU-hours."]}}